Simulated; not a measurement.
{"formula": "AgZn2PuO6", "space_group": "P1", "property": "magnetic ground state among collinear orders", "method": {"name": "r²SCAN+U (U = 1 eV on Pu)", "program": "dft", "known_error": "Our tests don't give its error for the magnetic order of a compound of Np or Pu, and it can choose the wrong order, or give one to a crystal that really has none."}, "notes": ["The moments are spins alone, and a site's is that within a sphere whose radius is about 0.4 of its atom's shortest bond.", "A label such as O1 counts that element's sites, in the structure's order.", "The values with spin–orbit coupling rest on a further run, with no atom moved and the spins started along c. All the others leave it out. A small change in an actinide's spin doesn't show that the coupling matters little.", "The moments on plutonium are the spins alone, without the orbital moment, which opposes the spin and is usually as large or larger. The real moments on plutonium, and their order, may be quite different, or they may vanish."], "caution": "Some of these results are doubtful; see the notes after them.", "structure": {"cell": {"a": 5.221, "b": 5.545, "c": 5.573, "alpha": 72.35, "beta": 64.96, "gamma": 66.07}, "sites": [["Ag", "1a", 0, 0, 0], ["Zn", "1a", 0.2519, 0.1152, 0.3952], ["Zn", "1a", 0.6801, 0.8173, 0.8142], ["Pu", "1a", 0.5068, 0.4945, 0.4826], ["O", "1a", 0.0975, 0.7945, 0.6854], ["O", "1a", 0.3315, 0.4873, 0.2605], ["O", "1a", 0.3787, 0.1206, 0.7034], ["O", "1a", 0.612, 0.857, 0.1859], ["O", "1a", 0.6876, 0.5015, 0.7055], ["O", "1a", 0.9169, 0.2311, 0.2743]], "relaxed_in": "r²SCAN+U (U = 1 eV on Pu)", "starting_structure": "a calculated one from the Alexandria database"}, "values": {"magnetic_order": "antiferromagnetic", "kind_of_order_is_decided_in_this_method": true, "net_moment_μB_per_formula_unit": 0.0, "site_moments_μB": {"Ag": [0.4, -0.4], "Pu": [1.89, -1.89], "O1": [0.15, -0.15], "O2": [0.13, -0.13], "O3": [0.08, -0.08], "O4": [0.08, -0.08], "O5": [0.11, -0.11], "O6": [0.18, -0.18]}, "with_spin_orbit": {"sizes_of_spin_moments_μB": {"Ag": 0.39, "Pu": 1.74, "O": 0.11}}, "without_it_on_the_same_k_points": {"sizes_of_spin_moments_μB": {"Ag": 0.4, "Pu": 1.89, "O": {"from": 0.08, "to": 0.18}}}, "list_of_orders": [{"order": "the ground state's order (spins opposed in all of the Ag–Pu pairs at 3.78 Å, all at 3.97 Å, none at 4.14 Å, all at 4.17 Å and none at 4.19 Å)", "energy_meV_per_magnetic_atom": -8.4}, {"order": "spins opposed in all of the Ag–Pu pairs at 3.78 Å, all at 3.97 Å, none at 4.14 Å, none at 4.17 Å and none at 4.19 Å", "energy_meV_per_magnetic_atom": -6.3}, {"order": "spins opposed in all of the Ag–Pu pairs at 3.78 Å, none at 3.97 Å, all at 4.14 Å, all at 4.17 Å and none at 4.19 Å", "energy_meV_per_magnetic_atom": -2.2}, {"order": "spins opposed in all of the Ag–Pu pairs at 3.78 Å, none at 3.97 Å, all at 4.14 Å, none at 4.17 Å and none at 4.19 Å", "energy_meV_per_magnetic_atom": -1.5}, {"order": "Ag opposed to Pu (spins opposed in all of the Ag–Pu pairs at 3.78 Å, all at 3.97 Å, all at 4.14 Å, all at 4.17 Å and all at 4.19 Å)", "energy_meV_per_magnetic_atom": 0}]}, "ground_state": {"method": "r²SCAN+U", "program": "dft", "energy_above_hull_meV_per_atom": 137}, "notes_on_the_results": {"notes": ["By their coarse meshes of k-points, the list's energies can be several meV off.", "Spins are opposed in all of the Pu–Pu pairs at 5.22 Å and in all at 5.55 Å. The spins form alternating (110) layers, 4.0 Å apart. The pairs that O bridges at over 140° are Ag–O–Pu at 4.18 Å (140°), all parallel.", "This is the lowest state found from 15 collinear starts. The list's distances and energies, per Pu, are from rougher runs with fewer k-points, on the structure relaxed from parallel spins. With the two compared states relaxed and with the full k-points, this state lies 11.2 meV per Pu below the state that parallel spins led to. Some spins of a parallel start turned over by themselves, so there is no relaxed parallel state to compare with. The list leaves out further states, from +2.0 up.", "The electrons with a U may settle in several states, and this is the lowest that a search found in this cell.", "The crystal has moments on Ag, which has no U, and in our tests on such compounds the gap in r²SCAN+U was typically a third of HSE06's."]}}